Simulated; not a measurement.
{"formula": "TaNb", "space_group": "Fd-3m", "property": "relaxed structure and formation energy", "method": {"name": "r²SCAN", "program": "dft", "known_error": "On alloys and other crystals with few anions or none in our tests, it missed measured formation enthalpies by 0.05 eV per atom and volumes by 1.5% on average. Its competing phases and elements may have used any of our builds. Put on one zero, their energies agreed within 0.13 meV per atom in nine of ten, but about one magnetic run in fifty ended in another state."}, "notes": ["A learned potential took the relaxation's first steps, and DFT finished it. No distortion of lower symmetry was looked for, except any that an order of spins or orbitals brings, so the crystal may be unstable against one.", "The values with spin–orbit coupling rest on a further run, with no atom moved. All the others leave it out.", "The hull is built from a list of measured and predicted phases of these elements, in the same method. Most of those were relaxed by a learned potential and then loosely by DFT, which in a few left the potential's cell as it was.", "In our tests the cohesive energies of 22 transition metals missed by 0.4 eV per atom on average, and a compound carries its elements' errors in proportion.", "The states at the Fermi level are averaged over about 0.1 eV.", "The formation energy is relative to bcc Ta and bcc Nb."], "structure": {"origin_choice": 2, "cell": {"a": 6.61}, "sites": [["Ta", "8a", 0.125, 0.125, 0.125], ["Nb", "8b", 0.375, 0.375, 0.375]], "relaxed_in": "r²SCAN", "before_relaxation": {"source": "a calculated one from the Open Quantum Materials Database", "space_group": "Fd-3m", "origin_choice": 2, "cell": {"a": 6.631}, "sites": [["Ta", "8a", 0.125, 0.125, 0.125], ["Nb", "8b", 0.375, 0.375, 0.375]]}}, "values": {"formation_energy_eV_per_atom": 0.004, "energy_above_hull_meV_per_atom": 10, "cohesive_energy_eV_per_atom": 7.19, "band_gap_eV": 0.0, "states_at_fermi_level_per_eV_per_atom": 1.32, "unenhanced_sommerfeld_coefficient_mJ_per_K2_per_mol_of_atoms": 3.12, "density_g_per_cm3": 12.59, "volume_Å3_per_atom": 18.05, "magnetic_order": "none", "formation_energy_with_spin_orbit_eV_per_atom": 0.004, "band_gap_with_spin_orbit_eV": 0.0, "states_at_fermi_level_with_spin_orbit_per_eV_per_atom": 1.35, "dimensions_of_bonding": 3, "is_polar": false, "nearest_neighbours_Å": {"Ta–Nb": 2.86}, "neighbours": {"Ta": "10 Nb (4 at 2.86 and 6 at 3.31 Å) and 4 Ta at 2.86 Å", "Nb": "10 Ta (4 at 2.86 and 6 at 3.31 Å) and 4 Nb at 2.86 Å"}, "lowest_mixture_of_other_formulas": [{"formula": "Ta2Nb3", "space_group": "C2/m", "share_of_atoms": 0.833, "formation_energy_eV_per_atom": -0.005, "structure_is_by_analogy": true}, {"formula": "Ta", "space_group": "P-42_1m", "share_of_atoms": 0.167, "formation_energy_eV_per_atom": -0.01, "lies_below_the_elements_reference": true, "structure_is_from": "the Materials Project"}], "energy_above_that_mixture_meV_per_atom": 10}, "measured": ["Measured on Nb0.5Ta0.5 (alloy, Im-3m): Sommerfeld coefficient 6.3 mJ/(K²·mol of atoms).", "Measured on Nb0.5Ta0.5 (alloy, Im-3m): Sommerfeld coefficient 6.53 mJ/(K²·mol of atoms)."], "notes_on_the_results": {"notes": ["Another structure of this formula, one from the Materials Project in space group Cmmm, lies 1 meV per atom below the crystal, which counts as a tie, and has nearly the same volume.", "No lower state came from starting with parallel or opposed spins. The first, coarse run had moments, which died in the relaxation."]}, "run_times": {"relaxation_and_ground_state": ["The learned potential PET-MAD, first guess at the structure, which DFT may not use (4 atoms): 7 s on 4 vCPUs (Intel Xeon).", "r²SCAN single point, 15 runs: from 4 s (4 atoms, 5×5×5 k-mesh, spin-polarised) to 13 s (8 atoms, 216 k-points, spin-polarised, light settings) on 4 vCPUs, summing to 1.8 min.", "r²SCAN relaxation, 3 runs (4 atoms, 4 steps): from 9 s (14×14×14 k-mesh) to 13 s (8×8×8 k-mesh, spin-polarised) on 4 vCPUs, summing to 33 s.", "r²SCAN single point with band energies (4 atoms, 9×9×9 k-mesh, bands at 108 k-points): 6 s on 4 vCPUs (Intel Xeon).", "r²SCAN single point with density of states (4 atoms, 12×12×12 k-mesh): 11 s on 4 vCPUs (Intel Xeon).", "r²SCAN+SOC single point with density of states (4 atoms, 12×12×12 k-mesh): 16 s on 16 vCPUs (Intel Xeon).", "Together these used 15 vCPU-minutes."]}}